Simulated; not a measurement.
{"formula": "AlSb", "space_group": "F-43m", "property": "point defect", "of": {"defect": "interstitial Al"}, "method": {"name": "r²SCAN+rVV10 supercell at one k-point, searched from several starting structures in PBEsol, corrected for its size, and set against HSE06's band edges, with the energies of the states that are stable or nearly so from a larger supercell of 128 atoms", "program": "VASP 6.6.1, with our DFT code for the band edges and the permittivity, and pydefect 0.10.1 for the correction", "known_error": "This sort of defect wasn't checked systematically, but donors' levels deeper than 0.1 eV were 0.4 eV from measured ones on average, and anion vacancies' 0.6 eV; formation energies were 0.5 eV off for Schottky and Frenkel pairs, nearly all in halides, and a like calculation of neutral oxygen vacancies was 0.8 eV off; those tests had no larger supercell."}, "notes": ["Charges from +3 to −1 were calculated, in a supercell of 54 atoms whose images lie 13.1 Å apart. There, at one mean-value k-point, away from Γ, VASP relaxed twelve defect structures with PBEsol, and then, with r²SCAN+rVV10, the best at each charge that the defect held. A relaxation stops, often at its first step in the second functional, once it is predicted to gain under 4 meV more in the first or 8 meV in the second, and that gain is counted. One that runs out of steps may have up to 50 meV left. The size correction (after Kumagai and Oba) uses a static permittivity of 11.4.", "The remaining notes are on the crystal's structure and ground state.", "The gap in r²SCAN+rVV10 is typically 20 to 30% too narrow, by our tests.", "With spin–orbit coupling a gap in r²SCAN+rVV10 is usually too narrow, so it needn't be nearer the real one than the gap without."], "caution": "Some of these results are doubtful; see the notes after them.", "values": {"host_band_gap_eV": 1.76, "stable_charges": [1, 0], "transition_levels": [{"charges": "+1/0", "above_valence_band_eV": 1.6, "below_conduction_band_eV": 0.17}], "formation_energy_with_fermi_level_at_valence_band_top_eV": {"+3": 2.24, "+1": 1.29, "0": 2.89, "-1": 4.77}, "formation_energy_with_fermi_level_in_mid_gap_eV": 2.18, "growth_for_these_energies": {"favours_the_defect": "most", "chemical_potentials_from_elements_at_0_K_eV": {"Al": 0.0}, "in_equilibrium_with": ["elemental Al"]}, "opposite_growth": {"chemical_potentials_from_elements_at_0_K_eV": {"Al": -0.48}, "in_equilibrium_with": ["elemental Sb"], "adds_to_formation_energy_eV": 0.48}, "unpaired_electrons": {"+1": 0, "0": 1}, "capture_of_a_carrier": {"charge_before": 0, "captures": "hole", "zero_phonon_line_eV": 1.6, "relaxation_energy_eV": 0.09, "mean_phonon_energy_meV": null, "huang_rhys_factor": null, "classical_barrier_to_nonradiative_capture_eV": null, "emission_peak_if_radiative_eV": 1.51, "emission_width_at_300_K_eV": 0.16}}, "structure": {"cell": {"a": 6.158}, "sites": [["Al", "4a", 0, 0, 0], ["Sb", "4c", 0.25, 0.25, 0.25]], "relaxed_in": "r²SCAN+rVV10", "starting_structure": "a measured one from the Crystallography Open Database"}, "ground_state": {"method": "r²SCAN+rVV10", "program": "our DFT code", "energy_above_hull_meV_per_atom": 0, "magnetic_order": "none"}, "notes_on_the_results": {"notes": ["Aligned by the mean electrostatic potential, HSE06's valence-band top lies 0.21 eV below r²SCAN+rVV10's, and its conduction-band bottom 0.13 eV above r²SCAN+rVV10's, whose gap is 1.42 eV with the supercell's settings. These values leave out spin–orbit coupling, which narrows the ground state's gap by 0.21 eV. Unless it is said below, a deep level stays put while those edges move, so its depth changes by that edge's shift.", "With r²SCAN+rVV10, VASP also relaxed the states that are stable or nearly so in a larger supercell, of 128 atoms whose images lie 17.4 Å apart, and corrected them likewise. That changed their energies by −0.05 eV at +2, −0.01 eV at +1, +0.07 eV at 0 and +0.02 eV at −1. The results include those changes, while the structures, the relaxation that follows a capture and any other state's energy are the first cell's. Counting from the valence-band top, the first cell alone gave (+1/0) at 1.52 eV.", "No negative state was found to be stable in the gap (though the crossing (0/−1) lies only 0.12 eV inside the conduction band).", "At a charge of +1, it has 4 Al at 2.77 Å and 6 Sb at 3.06 to 3.13 Å. At a charge of 0, with one unpaired electron and 35% of the atoms' spin on two Al and two Sb, it has 4 Al at 2.67 to 2.77 Å and 6 Sb at 3.06 to 3.16 Å.", "At a charge of 0 the defect can capture a hole from the valence-band top, which frees 1.60 eV. The atoms then move, by 2.0 amu^½ Å in mass-weighted distance, and give 0.09 eV to phonons, so the emission peaks at 1.51 eV. Of that relaxation, 0.02 eV is the correction for the cell's size, mostly for the ions' polarisation beyond it. The motion and its forces are only those within the cell. They relax too little within the cell for the phonons' energy to be told from noise, but by a classical estimate the band is 0.16 eV wide at half its height at 300 K. As it came, that energy is 31 meV, for a Huang–Rhys factor of 2.8, which is only for information. The two states' parabolas cross 6.5 eV up, which is the classical barrier to capture without light. Any error in HSE06's gap passes into these energies. With so little relaxation the barrier can't be told from noise either. In our tests in GaN, this method's emission peaks were 0.15 to 0.9 eV too low.", "These numbers aren't settled, and are only for information. With the Fermi level at the valence-band top, the formation energy came out at 1.49 eV at a charge of +2.", "At a charge of +3, where it isn't stable, the last carriers may be the band's own, which only so small a cell holds near the defect. The size correction reaches 1.6 eV in the first supercell, so the energy at a charge of +3 is less sure. Each charge's spin was chosen in PBEsol, at a k-point that splits degenerate levels, so a higher one may be the true one. Only the nearest neighbours are listed, so longer bonds may be left out."]}, "run_times": {"this_property": ["Our DFT code, r²SCAN single point, 2 runs (2 atoms): 2 s (6×6×6 k-mesh) and 2 s (9×9×9 k-mesh) on 4 vCPUs (AMD EPYC).", "Our DFT code, r²SCAN single point with band energies, 3 runs (2 atoms): from 2 s (6×6×6 k-mesh, bands at 46 k-points) to 3 s (6×6×6 k-mesh, bands at 19 k-points) on 4 vCPUs (AMD EPYC), summing to 7 s.", "Our DFT code, HSE06 single point with band energies (2 atoms, 6×6×6 k-mesh, bands at 3 k-points): 6 s on 16 vCPUs (AMD EPYC).", "Our DFT code, r²SCAN DFPT Γ-point phonons, permittivity and Born charges with their ground state (2 atoms, 6×6×6 k-mesh, 11×11×11 k-mesh for the density and further k-points of its own for the field's response): 11 s on 4 vCPUs (AMD EPYC).", "pydefect, finite-size charge corrections, 20 runs: 2 to 4 s each on 4 vCPUs, summing to 48 s.", "Its runs, timed or not, include those on the perfect crystal, and any on an element, but not those behind its hull of competing phases."]}}